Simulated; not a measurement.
{"formula": "V6PtGa", "space_group": "Pm-3", "property": "orbital make-up of the electronic states", "method": {"name": "r²SCAN, with Löwdin's projections of the states", "program": "our DFT code", "known_error": "In our tests on 61 crystals, our DFT code and VASP agreed within 0.05 eV on a centre and 1 point on a share nine times in ten, but another choice of orbitals often changes a share by 10 to 60% of itself, and typically moves a centre by 0.1 eV, or by 0.3 for an early metal's d and 0.7 for a metal's p."}, "notes": ["Our DFT code projects the states on free atoms' orbitals, made orthogonal by Löwdin's method, and our own script averages over energy, so counts and shares are approximate.", "A shell's centre is the mean energy of the middle 80% of its filled states, over all its element's atoms, and its marks are the means around their 10% and 90% points. Its count includes its share of the bonds, so a formally empty shell has one too.", "Energies are from the Fermi level, and states are counted down to −12 eV, or −17 for V 3d, Ga 4s and Ga 4p. A shell may have gaps between its marks, so its centre is a mean and needn't be a level. Weight in a distant band can pull a mark far out, and the centre too.", "Densities of states are of both spins, and are converged to about 5%, except beside narrow peaks and in dips. Those at the Fermi level are averaged over about 0.1 eV, so beside a steep edge they take in its tail.", "The rest of the states lies in shells that aren't named, such as most elements' outer s, or in no orbital, as between the atoms. Most metals' empty p shells aren't projected on, so their neighbours' counts and shares take in part of that weight.", "These states are calculated without spin–orbit coupling, which would split Pt 5d."], "caution": "The crystal's structure or ground state is in some doubt; see the notes after the results.", "values": {"filled_shells": {"V 3d": {"electrons_per_atom": 4.0, "centre_eV": -1.66, "lower_mark_eV": -4.3, "upper_mark_eV": -0.4}, "Pt 5d": {"electrons_per_atom": 8.7, "centre_eV": -4.93, "lower_mark_eV": -5.4, "upper_mark_eV": -3.0}, "Ga 4s": {"electrons_per_atom": 1.2, "centre_eV": -7.49, "lower_mark_eV": -8.5, "upper_mark_eV": -4.3}, "Ga 4p": {"electrons_per_atom": 2.7, "centre_eV": -3.11, "lower_mark_eV": -5.3, "upper_mark_eV": -1.4}}, "states_at_the_fermi_level_per_eV_per_atom": 0.91, "mean_states_per_eV_per_atom_in_ranges_from_the_fermi_level": {"−1.5 to 0 eV": 1.12, "−0.3 to 0 eV": 0.99, "0 to 0.3 eV": 1.25, "0 to 1.5 eV": 0.91}, "shares_at_the_fermi_level_percent": {"V 3d": 83, "Pt 5d": 4, "Ga 4p": 3, "the rest": 10}, "states_at_the_fermi_level_per_eV_per_atom_of_its_element": {"V 3d": 1.01, "Pt 5d": 0.26, "Ga 4s": 0.026, "Ga 4p": 0.19}}, "structure": {"cell": {"a": 4.781}, "sites": [["V", "6f", 0.2484, 0, 0.5], ["Pt", "1a", 0, 0, 0], ["Ga", "1b", 0.5, 0.5, 0.5]], "relaxed_in": "r²SCAN", "starting_structure": "a calculated one from the Open Quantum Materials Database"}, "ground_state": {"method": "r²SCAN", "program": "our DFT code", "energy_above_hull_meV_per_atom": 9, "magnetic_order": "antiferromagnetic", "kind_of_order_is_decided_in_this_method": false}, "notes_on_the_results": {"notes": ["Within 1.5 eV of the Fermi level the density of states, per eV and atom and averaged over about 0.1 eV, is highest (1.69) at −1.20 eV. It stays above half of that from −2.33 to −0.68 eV, which reaches beyond those 1.5 eV. Within 1.5 eV of the Fermi level it is lowest (0.42) at +0.85 eV.", "The remaining notes are on the crystal's structure and ground state.", "The magnetic order is undecided, since the lowest states are too close to rank with confidence. DFT often gives a metal weak moments that the real one lacks, so this one's may not be real.", "In its magnetic order, a distortion strains the crystal by up to 0.2%, which is averaged out in the structure that is given."]}, "run_times": {"this_property": ["Our DFT code, r²SCAN single point with density of states (8 atoms, 8×8×8 k-mesh, 14×14×14 k-mesh for the density of states, spin-polarised): 98 s on 16 vCPUs (AMD EPYC)."]}}